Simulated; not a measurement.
{"formula": "Pu3Ga4Al7", "space_group": "C2/m", "property": "electric field gradients and quadrupole couplings", "method": {"name": "r²SCAN", "program": "dft", "known_error": "In our tests on 74 crystals, none a known magnet or with a U, 83 quadrupole couplings lay typically 10% from the measured ones, but small ones can be far off, and in four salts with nearly degenerate d orbitals Fe's Mössbauer splittings were mostly 1.6 to 3 times too large."}, "notes": ["The gradients are for atoms at rest. Vzz is the tensor's principal value of largest size. A coupling is the size of eQVzz/h, for the isotope's tabulated quadrupole moment Q (Stone, IAEA, INDC(NDS)-0833, 2021). A site's number counts its element's sites in the structure's order.", "Spin–orbit coupling is left out, which can move the gradients at and beside Pu. In our tests it moved some heavy elements' by next to nothing, and Bi's in Bi₂Se₃ by over half.", "The gradients are those of the magnetic state, whose order, uneven filling of the orbitals or slight distortion can give a site a gradient or an asymmetry that the structure's symmetry forbids. Where it makes a site's atoms differ, the largest is given. An NQR line leaves out the hyperfine field of that order, which would split it.", "The remaining notes are on the crystal's structure and ground state.", "A partly filled 5f shell has several states in r²SCAN, and a calculation can end in one that is up to 0.1 eV per atom above the lowest, with another gap and another ranking of the magnetic orders. In our tests, r²SCAN's volumes for metals with moments on plutonium ran from 6% too small to 10% too large.", "The ground state's moments on plutonium are the spins alone, without the orbital moments that spin–orbit coupling brings. The real moments on plutonium, and their order, may be quite different, and in many such metals they vanish.", "DFT can miss strong correlation in the 5f bands of plutonium, so the real states at the Fermi level may be quite different.", "r²SCAN can give a metal moments that are too large, or that the real one lacks, and can choose the wrong order."], "caution": "Some of these results are doubtful; see the notes after them.", "values": {"sites": {"Pu1": {"Vzz_1e21_V_per_m2": null}, "Pu2": {"Vzz_1e21_V_per_m2": null}, "Ga1": {"Vzz_1e21_V_per_m2": 4.53, "asymmetry": 0.86, "isotope": "69Ga", "quadrupole_coupling_size_MHz": 18.7, "highest_NQR_line_MHz": 10.5}, "Ga2": {"Vzz_1e21_V_per_m2": 2.59, "asymmetry": 0.37, "isotope": "69Ga", "quadrupole_coupling_size_MHz": 10.7, "highest_NQR_line_MHz": 5.48}, "Al1": {"Vzz_1e21_V_per_m2": 2.08, "asymmetry": 0.33, "Vzz_axis": "along c", "isotope": "27Al", "quadrupole_coupling_size_MHz": 7.38, "highest_NQR_line_MHz": 2.17}, "Al2": {"Vzz_1e21_V_per_m2": -1.66, "asymmetry": 0.8, "Vzz_axis": "at 53° to its shortest bond (to Ga)", "isotope": "27Al", "quadrupole_coupling_size_MHz": 5.89, "highest_NQR_line_MHz": 1.61}, "Al3": {"Vzz_1e21_V_per_m2": 0.41, "asymmetry": 0.36, "Vzz_axis": "at 33° to its shortest bond (to Ga)", "isotope": "27Al", "quadrupole_coupling_size_MHz": 1.47, "highest_NQR_line_MHz": 0.43}, "Al4": {"Vzz_1e21_V_per_m2": 1.36, "asymmetry": 0.76, "Vzz_axis": "along b", "isotope": "27Al", "quadrupole_coupling_size_MHz": 4.81, "highest_NQR_line_MHz": 1.32}}}, "structure": {"cell": {"a": 15.882, "b": 4.238, "c": 9.85, "beta": 126.94}, "sites": [["Pu", "2a", 0, 0, 0], ["Pu", "4i", 0.3173, 0, 0.3136], ["Ga", "4i", 0.1309, 0, 0.8547], ["Ga", "4i", 0.3408, 0, 0.7233], ["Al", "2c", 0, 0, 0.5], ["Al", "4i", 0.1518, 0, 0.4226], ["Al", "4i", 0.3308, 0, 0.9703], ["Al", "4i", 0.4951, 0, 0.7067]], "relaxed_in": "r²SCAN", "starting_structure": "a calculated one from the Alexandria database"}, "ground_state": {"method": "r²SCAN", "program": "dft", "energy_above_hull_meV_per_atom": 0, "magnetic_order": "antiferromagnetic"}, "notes_on_the_results": {"notes": ["In 10²¹ V/m², Vzz comes out as +16.4 (asymmetry 0.43) at Pu1 and +22.5 (asymmetry 0.39) at Pu2. That isn't given as a value, since the f shell may be partly filled, and this calculation can't be relied on for which of its orbitals are filled.", "By Löwdin's projections, Al1's p orbital along the axis of Vzz holds 0.53 electrons, and the two across it 0.65 each on average; Al2's p orbital along the axis of Vzz holds 0.72 electrons, and the two across it 0.62 each on average; Al4's p orbital along the axis of Vzz holds 0.63 electrons, and the two across it 0.69 each on average. These counts move charge from anions to cations, so they compare only between sites with like neighbours, and to about 0.03 electron. In our tests an imbalance of under 0.2 electron followed the gradient poorly.", "At Ga1 and Ga2, a coarser mesh of k-points may change the gradient by up to a quarter, or by 0.04 × 10²¹ V/m² where it is small.", "Where the asymmetry is near 1, Vzz's sign and axis say little.", "The remaining notes are on the crystal's structure and ground state.", "Spin–orbit coupling takes the ground state's density of states at the Fermi level from 0.54 to 0.71 per eV per atom. So large a change may come from a sharp peak, and is then unreliable."]}, "run_times": {"this_property": ["r²SCAN single point with electric field gradients, 2 runs (28 atoms, spin-polarised): 3.6 min (120 k-points) and 5.2 min (210 k-points) on 16 vCPUs (AMD EPYC).", "r²SCAN single point, with its SCF unconverged (28 atoms, 200 k-points, spin-polarised): 16 min on 16 vCPUs (Intel Xeon).", "r²SCAN single point (28 atoms, 200 k-points, spin-polarised): 29 min on 32 vCPUs (Intel Xeon).", "Together these used 22 vCPU-hours."]}}